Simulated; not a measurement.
{"formula": "YRhAu2", "space_group": "I-4m2", "property": "relaxed structure and formation energy", "method": {"name": "r²SCAN", "program": "our DFT code", "known_error": "On alloys and other crystals with few anions or none in our tests, it missed measured formation enthalpies by 0.05 eV per atom and volumes by 1.5% on average. Its competing phases and elements may have used any of our builds. Put on one zero, their energies agreed within 0.13 meV per atom in nine of ten, but about one magnetic run in fifty ended in another state."}, "notes": ["A learned potential took the relaxation's first steps, and DFT finished it. No distortion of lower symmetry was looked for, except any that an order of spins or orbitals brings, so the crystal may be unstable against one.", "The values with spin–orbit coupling rest on a further run, with no atom moved. All the others leave it out. In our tests on six compounds, our DFT code and VASP differed by 0.01 eV per atom on average in the coupling's effect on the formation energy.", "The hull is built from a list of measured and predicted phases of these elements, in the same method. Most of those were relaxed by a learned potential and then loosely by DFT, which in a few left the potential's cell as it was.", "In our tests the cohesive energies of 22 transition metals missed by 0.4 eV per atom on average, and a compound carries its elements' errors in proportion.", "The states at the Fermi level are averaged over about 0.1 eV.", "A label such as Au1 counts that element's sites, in the structure's order.", "The formation energy is relative to hcp Y (ferromagnetic in r²SCAN, unlike the real metal; the moments lower that metal by about 40 meV per Y atom), fcc Rh and fcc Au.", "Our list of phases has no other structure of this formula, so none was compared."], "values": {"formation_energy_eV_per_atom": -0.661, "energy_above_hull_meV_per_atom": 45, "cohesive_energy_eV_per_atom": 4.76, "band_gap_eV": 0.0, "states_at_fermi_level_per_eV_per_atom": 0.36, "unenhanced_sommerfeld_coefficient_mJ_per_K2_per_mol_of_atoms": 0.85, "density_g_per_cm3": 13.26, "volume_Å3_per_atom": 18.34, "magnetic_order": "none", "formation_energy_with_spin_orbit_eV_per_atom": -0.671, "band_gap_with_spin_orbit_eV": 0.0, "states_at_fermi_level_with_spin_orbit_per_eV_per_atom": 0.37, "dimensions_of_bonding": 3, "is_polar": false, "nearest_neighbours_Å": {"Rh–Au": 2.95, "Y–Au": 2.95, "Y–Rh": 2.95}, "neighbours": {"Y": "4 Rh at 2.95 Å and 8 Au (4 at 2.95 and 4 at 2.97 Å) [cuboctahedron]", "Rh": "4 Y at 2.95 Å and 8 Au (4 at 2.95 and 4 at 2.97 Å) [cuboctahedron]", "Au1": "4 Rh at 2.95 Å, 4 Au at 2.95 Å and 4 Y at 2.97 Å [cuboctahedron]", "Au2": "4 Y at 2.95 Å, 4 Au at 2.95 Å and 4 Rh at 2.97 Å [cuboctahedron]"}, "lowest_mixture_of_other_formulas": [{"formula": "YAu3", "space_group": "Pmmn", "share_of_atoms": 0.667, "formation_energy_eV_per_atom": -0.759, "structure_is_from": "the Materials Project"}, {"formula": "YRh3", "space_group": "P6_3/mmc", "share_of_atoms": 0.333, "formation_energy_eV_per_atom": -0.598, "structure_is_from": "the Materials Project"}], "energy_above_that_mixture_meV_per_atom": 45}, "structure": {"cell": {"a": 4.203, "c": 8.306}, "sites": [["Y", "2a", 0, 0, 0], ["Rh", "2c", 0, 0.5, 0.25], ["Au", "2b", 0, 0, 0.5], ["Au", "2d", 0, 0.5, 0.75]], "relaxed_in": "r²SCAN", "before_relaxation": {"source": "a calculated one from the Alexandria database", "space_group": "I-4m2", "cell": {"a": 4.239, "c": 8.388}, "sites": [["Y", "2a", 0, 0, 0], ["Rh", "2c", 0, 0.5, 0.25], ["Au", "2b", 0, 0, 0.5], ["Au", "2d", 0, 0.5, 0.75]]}}, "notes_on_the_results": {"notes": ["No lower state came from starting with parallel or opposed spins."]}, "run_times": {"relaxation_and_ground_state": ["The learned potential PET-MAD, first guess at the structure, which DFT may not use (4 atoms): 10 s on 4 vCPUs (AMD EPYC).", "Our DFT code, r²SCAN single point, 8 runs: from 6 s (4 atoms, 432 k-points, light settings) to 44 s (8 atoms, 216 k-points, spin-polarised, light settings) on 4 vCPUs (Intel Xeon), summing to 1.9 min.", "Our DFT code, r²SCAN single point (8 atoms, 300 k-points, spin-polarised, light settings): 17 s on 16 vCPUs (Intel Xeon).", "Our DFT code, r²SCAN relaxation (4 atoms, 600 k-points, 5 steps): 20 s on 4 vCPUs (Intel Xeon).", "Our DFT code, r²SCAN relaxation (4 atoms, 3,200 k-points, 4 steps): 15 s on 16 vCPUs (Intel Xeon).", "Our DFT code, r²SCAN single point with band energies (4 atoms, 600 k-points, bands at 278 k-points): 18 s on 4 vCPUs (Intel Xeon).", "Our DFT code, r²SCAN single point with density of states (4 atoms, 2,025 k-points): 24 s on 4 vCPUs (Intel Xeon).", "Our DFT code, r²SCAN+SOC single point with density of states (4 atoms, 2,025 k-points): 39 s on 16 vCPUs (Intel Xeon).", "Together these used 32 vCPU-minutes."]}}